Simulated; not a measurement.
{"formula": "CdSiAs2", "space_group": "I-42d", "property": "relaxed structure and ground state", "method": {"name": "LAK", "program": "VASP 6.6.1", "in_general": "The crystal is relaxed with density functional theory in VASP, a plane-wave PAW code, using LAK, a meta-GGA functional, with spin. DFT starts from a learned potential's guess (PET-MAD or PET-OMat) where that lies near the starting structure, and from the starting structure too where the guess goes far. A few collinear magnetic orders are tried wherever a moment survives, and the relaxation keeps the starting symmetry unless such an order lowers it. All this is at 0 K, for perfectly ordered crystals, without zero-point energy, spin–orbit coupling, a Hubbard U or long-range dispersion forces. VASP gives the energies, forces and stresses, and our own optimiser moves the atoms and the cell, with the stress corrected for the finite cutoff."}, "structure": {"cell": {"a": 6.02, "c": 11.057}, "sites": [["Cd", "4a", 0, 0, 0], ["Si", "4b", 0, 0, 0.5], ["As", "8d", 0.2941, 0.25, 0.125]], "relaxed_in": "LAK", "starting_structure": "a calculated one from the Materials Project", "before_relaxation": {"space_group": "I-42d", "cell": {"a": 5.915, "c": 10.983}, "sites": [["Cd", "4a", 0, 0, 0], ["Si", "4b", 0, 0, 0.5], ["As", "8d", 0.2907, 0.25, 0.125]]}}, "values": {"volume_Å3_per_atom": 25.05, "density_g_per_cm3": 4.81, "formation_energy_eV_per_atom": -0.202, "band_gap_eV": 1.17, "least_direct_gap_eV": 1.17, "magnetic_order": "none"}, "notes_on_the_results": {"notes": ["Relaxed CdSiAs₂: space group I-42d, 8 atoms in the primitive cell, 25.05 Å³ per atom, 4.81 g/cm³", "Neighbours: Cd has 4 As at 2.70 Å [CdAs₄ tetrahedron, angles 105 to 119°]. Si has 4 As at 2.39 Å [SiAs₄ tetrahedron]. As has 2 Si at 2.39 Å (118° apart) and 2 Cd at 2.70 Å.", "Formation energy: −0.202 eV per atom, from hcp Cd (space group P6_3/mmc), Si (space group Fd-3m) and grey As (space group R-3m).", "Magnetism: no moments survive from a start with parallel spins.", "Band gap (LAK): 1.17 eV, direct, at Γ."]}, "run_times": {"this_calculation": ["VASP, LAK single point, 2 runs (8 atoms): 88 s (3×3×3 k-mesh, spin-polarised, light settings) and 2.0 min (5×5×5 k-mesh) on 4 vCPUs (AMD EPYC).", "The learned potential PET-OMat, finite-difference Hessian to precondition DFT's relaxation (8 atoms): 9 s on 4 vCPUs (AMD EPYC).", "VASP, LAK relaxation (8 atoms, 3×3×3 k-mesh, 4 steps): 3.1 min on 4 vCPUs (AMD EPYC).", "VASP, LAK single point with band energies (8 atoms, 75 k-points, bands at 63 k-points): 6.3 min on 4 vCPUs (AMD EPYC).", "Together these used 52 vCPU-minutes."]}}